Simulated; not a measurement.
{"formula": "Pu2ClF4", "space_group": "R-3m", "property": "magnetic ground state among collinear orders", "method": {"name": "r²SCAN", "program": "dft", "known_error": "On compounds of Ce, Yb and the actinides in our tests, it told rightly whether a magnet has a net moment or is an antiferromagnet in 29 of 41, and gave moments to 30 of 43 that have no magnetic order."}, "notes": ["The moments are spins alone, and a site's is that within a sphere whose radius is about 0.4 of its atom's shortest bond.", "The values with spin–orbit coupling rest on a further run, with no atom moved and the spins started along c. All the others leave it out. A small change in an actinide's spin doesn't show that the coupling matters little.", "The polarisation is averaged over about 0.1 eV.", "A partly filled 5f shell has several states in r²SCAN, and a calculation can end in one that is up to 0.1 eV per atom above the lowest, with another gap and another ranking of the magnetic orders. In our tests, r²SCAN's volumes for metals with moments on plutonium ran from 6% too small to 10% too large.", "The moments on plutonium are the spins alone, without the orbital moment, which opposes the spin and is usually as large or larger. The real moments on plutonium, and their order, may be quite different, and in many such metals they vanish. With five 5f electrons plutonium's real moment is about 1 μB at most, and with six it is zero, so a larger spin here doesn't mean a larger real moment.", "Without a U, r²SCAN can turn an insulating oxide or halide with moments into a metal.", "r²SCAN can give a metal moments that are too large, or that the real one lacks, and can choose the wrong order."], "caution": "Some of these results are doubtful; see the notes after them.", "values": {"magnetic_order": "ferromagnetic", "kind_of_order_is_decided_in_this_method": false, "net_moment_μB_per_formula_unit": 11.0, "magnetisation_T": 1.11, "site_moments_μB": {"Pu": 4.83}, "spin_polarisation_at_fermi_level_percent": 100, "whole_band_gap_of_the_insulating_spin_eV": 6.79, "with_spin_orbit": {"sizes_of_spin_moments_μB": {"Pu": 4.67}, "net_spin_moment_μB_per_formula_unit": 10.71}, "without_it_on_the_same_k_points": {"sizes_of_spin_moments_μB": {"Pu": 4.83}, "net_spin_moment_μB_per_formula_unit": 11.0}, "list_of_orders_from_another_structure_or_filling": [{"order": "parallel spins", "energy_meV_per_magnetic_atom": 0}, {"order": "spins opposed in none of the Pu–Pu pairs at 4.10 Å, half at 4.14 Å, half at 4.90 Å, all at 6.35 Å and none at 6.47 Å", "energy_meV_per_magnetic_atom": 1.0}, {"order": "spins opposed in none of the Pu–Pu pairs at 4.10 Å, none at 4.14 Å, all at 4.90 Å, all at 6.35 Å and all at 6.47 Å", "energy_meV_per_magnetic_atom": 1.4}, {"order": "spins opposed in none of the Pu–Pu pairs at 4.10 Å, all at 4.14 Å, none at 4.90 Å, all at 6.35 Å and all at 6.47 Å", "energy_meV_per_magnetic_atom": 2.2}]}, "structure": {"cell": {"a": 4.157, "c": 23.106}, "sites": [["Pu", "6c", 0, 0, 0.2406], ["Cl", "3a", 0, 0, 0], ["F", "6c", 0, 0, 0.1364], ["F", "6c", 0, 0, 0.4207]], "relaxed_in": "r²SCAN", "starting_structure": "a calculated one from the Alexandria database"}, "ground_state": {"method": "r²SCAN", "program": "dft", "energy_above_hull_meV_per_atom": 0}, "notes_on_the_results": {"notes": ["By their coarse meshes of k-points, the list's energies can be several meV off.", "The runs in the list of orders had another structure, spin state or filling of the orbitals than the ground state, so their energies don't measure the coupling of its spins.", "The magnetic order is undecided, since the lowest states are too close to rank with confidence. One of them has opposed spins and no net moment, and the values are for another. The pairs that Cl bridges at over 140° are Pu–Cl–Pu at 6.43 Å (180°).", "This is the lowest state found from 19 collinear starts. The list's distances and energies, per Pu, are from rougher runs with fewer k-points, on one structure close to the final one. With the two compared states relaxed and with the full k-points, the best other state of short period (spins opposed in none of the pairs at 4.10 Å, none at 4.14 Å, all at 4.90 Å, all at 6.35 Å and all at 6.47 Å) lies 1.4 meV per Pu higher. An order that turns over less often, as with two layers up and two down, or unevenly, as with one spin in four, lies closer to parallel spins, at +1.2 meV per Pu with the full k-points, but isn't counted as the best other state. The list leaves out further states, from +14.6 up.", "Parallel spins gain 32 meV per Pu on leaving the crystal's symmetry, under which the electrons share a degenerate level's orbitals equally. That comes from filling some of those orbitals rather than others, together with the distortion, and mostly from the filling if the atoms hardly move.", "Spin–orbit coupling, which the search of orders leaves out, splits an f shell's levels by itself, so the real crystal may gain nothing by distorting.", "A distortion to a lower symmetry strains the crystal by up to 0.9% and shifts atoms by up to 0.05 Å, which is averaged out in the structure that is given. Before that averaging, Pu has 7 F at 2.39 to 2.62 Å.", "It is a half-metal, with its gap in the minority spin. DFT can miss strong correlation in the 5f bands of plutonium, so the real states at the Fermi level may be quite different."]}}